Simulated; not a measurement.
{"title": "A matched pair for the selective deposition of Co: CoCp₂, with SiMe₃(NMe₂) as the inhibitor, on Cu(111) and on SiOCH", "precursor": "CoCp₂ [bis(cyclopentadienyl)cobalt]", "inhibitor": "SiMe₃(NMe₂) [(dimethylamino)trimethylsilane]", "co-reactant": "H₂ [hydrogen]", "series": ["Selective deposition: each precursor, after SiMe₃(NMe₂) [(dimethylamino)trimethylsilane], on two surfaces. The first is bare Cu(111), and the second is methylated amorphous SiO₂ (a model of SiOCH), with 2.8 Si–CH₃ and 1.4 OH per nm²", "Selective deposition: CoCp₂ [bis(cyclopentadienyl)cobalt], after each inhibitor, on two surfaces. The first is bare Cu(111), and the second is methylated amorphous SiO₂ (a model of SiOCH), with 2.8 Si–CH₃ and 1.4 OH per nm²"], "method": "Plane-wave PAW DFT, on periodic slabs. Learned potentials quenched any glass and proposed the poses and paths, and r²SCAN+rVV10 refined the lowest, so it gives the structures, bond lengths and charges. The other functionals' energies are single points on those structures, with hybrids only where the slab has a gap. A lower pose or path may exist, and only a few sorts of first reaction were searched. On a layer those were up to three sorts at what is left of the surface, and one attack on the inhibitor.", "known_errors": "Such calculations failed our test of whether they predict a measured selectivity. A kinetic rule, which we fixed beforehand, turned their energies into a call of growth on one surface, on the other, or with no selectivity. It was right for 22 of 50 published cases (44%), where always saying “no selectivity” is right for 25. Of the 25 selective cases it got 6 and had 3 backwards, and it called 9 of the other 25 selective. Where all the functionals agreed it was right for 19 of 38. On 24 further cases it got 11, as does that same guess. This tests the slabs, the energies and that rule together, and says nothing of any one energy's accuracy. The simpler comparisons of rates that are given here weren't tested themselves, and neither they nor the methods' agreement should be read as a forecast of whether or where a film grows. Each surface is one small, ideal patch, which is taken to stay as it is. A rate is that of the most reactive site that was found, however scarce, so a face with few such sites can seem as reactive as one with many. Steps, grain boundaries, dirt, later reactions, the precursor's decomposition in the gas and the growth of nuclei are left out, so a ratio of first steps' rates isn't a film's selectivity. This method's transition states missed our check against measurements: r²SCAN+rVV10 put 18 of 19, mostly of small molecules on silicon and metals, lower against the gas than experiments do, and was off by 0.38 eV on average (76% of their mean size, or 3.7 decades in a rate at 250 °C), and rev-vdW-DF2 by 0.30 eV (59%). A second check judged r²SCAN+rVV10's mean errors by pass marks that we fixed beforehand. Its measurements are mostly of small molecules, and its desorptions mostly of weakly bound ones, near 200 K. The 55 free-energy barriers to desorption from metals were 22% off, mostly too high, which passes, but is no better than guessing one value for all (rev-vdW-DF2 was 30% off, mostly too low, and misses). Without Au and Ag r²SCAN+rVV10's error is 32%, which would miss. The 31 on bare oxides and graphite were 18% off, which passes (rev-vdW-DF2 was 29% off, and misses). The 20 prefactors of desorption were 1.5 decades off, mostly too high, which only just passes, but is no better than guessing one value for all. The 16 free-energy barriers to a first reaction on metals were 26% off, mostly too low, which misses (rev-vdW-DF2 was 26% off, mostly too low, and misses). The 14 free-energy barriers to a layer's decomposition on metals were 51% off, mostly too high, which misses, and is no better than guessing one value for all (rev-vdW-DF2 was 50% off, and misses). The worst was four times too high, in a perfect layer that left its fragments no free site, and 3 more layers gave no value. The 10 chances that a precursor reacts at a collision were 4.2 decades off, too high in 8, which misses, and is no better than guessing one value for all (rev-vdW-DF2 was 4.0 decades off, too high in 8, and misses). About half of those references are our estimates from the dose that saturates a face, whereas the calculation is for its best site. The 12 chances that H₂ or CH₄ reacts at a collision with a metal were 1.6 decades off, too high in 12, which passes (rev-vdW-DF2 was 1.0 decades off, too high in 10, and passes). The 43 full layers' densities were 27% off, which misses. On metals the outcome was right for 42 of 43 molecules that react on heating, and 18 of 27 that leave whole, which misses. Another 5 of its slowest cases hadn't ended. No rate was checked for a precursor of Mo, Ru or Hf, on a native oxide, or for any precursor on a layer. The SiOCH slab may not be in its lowest form. ", "definitions": "Energies are electronic ones, in eV, with no zero-point term. A binding energy, a top and a reaction energy count from the surface and the molecule apart, and are negative where they lie lower. A reaction's top is its highest saddle, or what stands in for one, and its products may lie higher still. Its barrier is that top above the whole molecule's bound state, as it's given. No barrier was searched between that state and the gas or a path's start, so the desorption barrier is taken as the binding's size. A reaction's values are those of the site where its path was followed, and its product may lie lower at another. A table of the fastest reaction's rates takes each method's own fastest at each temperature. But on a layer each reaction's way in from the gas was followed too, and gives the top where it's the harder step. A layer's loss counts from the intact layer, with any co-reactant apart. It's that of one of the better-held molecules, so a weaker one may go sooner, and the last ones later. A method that has no value for it is given r²SCAN+rVV10's in the fates. Those and the uptakes are a freshly dosed layer's, before any co-reactant. A star marks what is bound to the surface, and ·H a molecule or ligand that has taken up a hydrogen.", "rates": {"about": "Rates are by transition-state theory, from each named method's energies on r²SCAN+rVV10's structures, with a value for each temperature. The spread is the range of the methods' logarithms. rev-vdW-DF2 and optB88-vdW are close kin, so their agreement shows little. Gases are ideal, with their translation, rigid rotation, symmetry number and spin. Calculated vibrations are r²SCAN+rVV10's harmonic ones, of the whole molecule and of the surface's light atoms that it engages. A small imaginary one counts as real, and any under 50 cm⁻¹ is raised to that. Estimated vibrations come from a rule of ours, which turns a gas's rigid motions into soft vibrations and is fitted to calculated ones, so their prefactors are only typical ones. On 919 calculated states, most of them outside that fit, it misses the free energy's thermal part by 12% on average (about 13-fold in a rate at 280 °C), and by far more with bulky ligands, so it's shifted to match a like calculated state where there is one. For a bulky precursor that is bonded or reacting on an insulator's layer, that shift instead comes from fits of ours to how tightly its structure is held, made on about 4,000 calculated states. With each face left out in turn, they miss those states' thermal part by 5% on average (about threefold in a rate at 250 °C). They're less sure in the most crowded states, and at a top that is no saddle. Every site is taken to cover 0.2 nm², to match the calculated one, to ignore its neighbours and to trap each molecule that strikes it while it's empty. Desorption follows from that by detailed balance. “At once” marks a constant over kT/h, about 10¹³ s⁻¹, where this theory fails and no spread is given. A reaction's rate is how fast an unreacted site is converted for good, if that were its only reaction. A product can fall back until its by-product leaves, or until a further step uses it up, which is assumed to take a second. Only the time that a site spends unreacted is counted, so a rate can exceed that step's. A layer's group that leaves as a molecule counts as lost only once it's in the gas. An H atom that splits off an arriving molecule on a metal is assumed not to return. The rate includes the wait for a molecule, so it can't exceed the collisions, and methods that all reach that limit may still differ on the barrier. Tunnelling, other conformers and a weakly bound molecule's free gliding are left out, so the spread isn't the whole error. These are single steps on an ideal face, and not rates of growth.", "celsius": [150, 250, 350], "pressures_Pa": {"precursor": 10, "inhibitor": 100, "co-reactant": 100}}, "surfaces": {"Cu(111)": {"is": "bare Cu(111)", "work_function_eV": {"r²SCAN+rVV10": 4.93}}, "SiOCH": {"is": "methylated amorphous SiO₂ (a model of SiOCH), with 2.8 Si–CH₃ and 1.4 OH per nm²", "note": "This is one patch of 1.5 nm² of one glass, whose sites differ from each other and from other patches'. It has strained small rings, and hollows about 5 Å deep. Its methyls are all on top, where a real low-k film also has them inside, and often pores.", "slab's_band_edges_from_the_vacuum_eV": {"r²SCAN+rVV10": {"highest_filled": -7.73, "lowest_empty": -1.43}, "HSE06-D3(BJ)": {"highest_filled": -8.57, "lowest_empty": -1.24}}}}, "precursor_on_the_clean_surfaces": {"Cu(111)": {"cell": "0.88 nm², 64 atoms before the gas, 4×4 k-points and 510 eV", "whole_molecule": {"held_by": "no bond or hydrogen bond, going by distances", "shortest_distances_Å": {"its C to the face's Cu": 2.84}, "bader_charge_of_the_bound_molecule_e": 0.29, "binding_energy_eV": {"r²SCAN+rVV10": -1.14, "rev-vdW-DF2": -1.07, "optB88-vdW": -1.14, "spread": "0.07 eV (6%)"}, "vibrations": "calculated", "desorption": {"log10_prefactor_per_second_at_250_C": 17.0, "log10_rate_constant_per_second": {"r²SCAN+rVV10": [4.9, 7.2, 8.8], "rev-vdW-DF2": [5.7, 7.9, 9.3], "optB88-vdW": [4.9, 7.2, 8.8], "spread": [0.8, 0.7, 0.5]}}}, "fastest_reaction_by_r²SCAN+rVV10_at_250_C": {"equation": "CoCp₂ → C₁₀H₉Co* + H*, by C–H scission", "doubts": ["Some of these results are doubtful; see the notes after them."], "sort": "scission of one of its C–H bonds", "lengths_at_its_top_Å": {"C–H, parting": 1.6}, "bader_charge_of_the_gas's_atoms_at_its_end_e": -0.29, "barrier_eV": {"r²SCAN+rVV10": 1.01, "rev-vdW-DF2": 1.07, "optB88-vdW": 1.15, "spread": "0.14 eV (14%)"}, "top_eV": {"r²SCAN+rVV10": -0.13, "rev-vdW-DF2": 0.0, "optB88-vdW": 0.01, "spread": "0.14 eV (108%)"}, "reaction_energy_eV": {"r²SCAN+rVV10": -1.13, "rev-vdW-DF2": -0.85, "optB88-vdW": -0.84, "spread": "0.29 eV (26%)"}, "vibrations": "calculated", "log10_prefactor_per_second_at_250_C": 11.8, "notes_on_the_results": {"doubts": ["By r²SCAN+rVV10 at 250 °C its H could return within a second, so its rate holds only if that H is carried off.", "Its reaction energy is that of a lower form of the product, to which no way was calculated."]}}, "log10_rate_of_the_fastest_reaction_per_site_per_second": {"r²SCAN+rVV10": [0.8, 0.5, 0.2], "rev-vdW-DF2": [-0.6, -0.7, -0.8], "optB88-vdW": [-0.8, -0.8, -0.9], "spread": [1.6, 1.3, 1.1]}, "other_reactions": [{"equation": "CoCp₂ → Co(C₅H₅)* + C₅H₅*", "doubts": ["Some of these results are doubtful; see the notes after them."], "r²SCAN+rVV10": {"reaction_energy_eV": -1.71}, "notes_on_the_results": {"doubts": ["Its saddle is DFT's version of a proposed path's top, and wasn't joined to the reactants and the product, so a higher one may lie on the way.", "On its path the molecule comes near its periodic image, so the values include that contact."]}}, {"equation": "CoCp₂ → CoC₅H₅* + C₅H₅*", "no_result": "DFT followed it, but its top, its product or its rate was unsound, so its values are left out. As calculated it wasn't clearly faster than those that are given, though it might be."}]}, "SiOCH": {"cell": "1.45 nm², 109 atoms before the gas, 1×1 k-points and 540 eV", "whole_molecule": {"held_by": "no bond or hydrogen bond, going by distances", "shortest_distances_Å": {"its Co to the face's H": 2.72}, "bader_charge_of_the_bound_molecule_e": 0.03, "binding_energy_eV": {"r²SCAN+rVV10": -0.69, "rev-vdW-DF2": -0.6, "optB88-vdW": -0.83, "HSE06-D3(BJ)": -0.74, "spread": "0.23 eV (33%)"}, "vibrations": "calculated", "desorption": {"log10_prefactor_per_second_at_250_C": 17.1, "log10_rate_constant_per_second": {"r²SCAN+rVV10": [10.3, 11.6, 12.5], "rev-vdW-DF2": [11.4, 12.5, "at once"], "optB88-vdW": [8.7, 10.3, 11.4], "HSE06-D3(BJ)": [9.7, 11.2, 12.1], "spread": [2.7, 2.2, null]}}}, "fastest_reaction_by_r²SCAN+rVV10_at_250_C": {"equation": "O–H* + CoCp₂ → O–Co(C₅H₅)* + CpH", "doubts": ["Some of these results are doubtful; see the notes after them."], "sort": "exchange of its C₅H₅ with the face's O–H", "lengths_at_its_top_Å": {"O–H, parting": 0.97, "H–C, forming": 1.96, "Co–O, forming": 2.51}, "barrier_eV": {"r²SCAN+rVV10": 1.2, "rev-vdW-DF2": 1.19, "optB88-vdW": 1.12, "HSE06-D3(BJ)": 1.1, "spread": "0.10 eV (8%)"}, "top_eV": {"r²SCAN+rVV10": 0.5, "rev-vdW-DF2": 0.58, "optB88-vdW": 0.29, "HSE06-D3(BJ)": 0.36, "spread": "0.29 eV (58%)"}, "reaction_energy_with_the_by_product_in_the_gas_eV": {"r²SCAN+rVV10": 0.81, "rev-vdW-DF2": 1.31, "optB88-vdW": 1.03, "HSE06-D3(BJ)": 0.22, "spread": "1.09 eV (135%)"}, "the_same_with_the_product_settled_to_a_lower_form_which_the_rates_do_not_use_eV": {"r²SCAN+rVV10": 0.68, "rev-vdW-DF2": 1.2, "optB88-vdW": 0.87, "HSE06-D3(BJ)": 0.08, "spread": "1.12 eV (165%)"}, "desorption_barrier_of_the_by_product_eV": {"r²SCAN+rVV10": 1.24, "rev-vdW-DF2": 1.6, "optB88-vdW": 1.68, "HSE06-D3(BJ)": 0.57, "spread": "1.11 eV (90%)"}, "vibrations": "calculated", "log10_prefactor_per_second_at_250_C": 13.0, "notes_on_the_results": {"doubts": ["The total spin changes on its way, and that crossing wasn't calculated."]}}, "log10_rate_of_the_fastest_reaction_per_site_per_second": {"r²SCAN+rVV10": [-6.7, -5.5, -4.6], "rev-vdW-DF2": [-11.0, -8.1, -6.1], "optB88-vdW": [-7.6, -5.4, -3.9], "HSE06-D3(BJ)": [-5.0, -4.1, -3.4], "spread": [6.0, 4.0, 2.7]}}}, "inhibitor_on_the_clean_surfaces": {"Cu(111)": {"cell": "0.88 nm², 64 atoms before the gas, 4×4 k-points and 510 eV", "whole_molecule": {"held_by": "no bond or hydrogen bond, going by distances", "shortest_distances_Å": {"its N to the face's Cu": 2.36}, "its_most_stretched_bond": "Si–N, by 4%", "bader_charge_of_the_bound_molecule_e": 0.0, "binding_energy_eV": {"r²SCAN+rVV10": -0.93, "rev-vdW-DF2": -0.66, "optB88-vdW": -0.81, "spread": "0.27 eV (29%)"}, "vibrations": "calculated", "desorption": {"log10_prefactor_per_second_at_250_C": 18.0, "log10_rate_constant_per_second": {"r²SCAN+rVV10": [7.8, 9.7, 11.0], "rev-vdW-DF2": [11.0, 12.4, "at once"], "optB88-vdW": [9.2, 10.9, 12.0], "spread": [3.2, 2.7, null]}}}, "fastest_reaction_by_r²SCAN+rVV10_at_250_C": {"equation": "SiMe₃(NMe₂) → C₅H₁₄NSi* + H*, by C–H scission", "doubts": ["Some of these results are doubtful; see the notes after them."], "sort": "scission of one of its C–H bonds", "lengths_at_its_top_Å": {"C–H, parting": 2.1}, "bader_charge_of_the_gas's_atoms_at_its_end_e": -0.26, "barrier_eV": {"r²SCAN+rVV10": 0.96, "rev-vdW-DF2": 0.87, "optB88-vdW": 0.94, "spread": "0.09 eV (9%)"}, "top_eV": {"r²SCAN+rVV10": 0.03, "rev-vdW-DF2": 0.21, "optB88-vdW": 0.13, "spread": "0.18 eV"}, "reaction_energy_eV": {"r²SCAN+rVV10": -0.37, "rev-vdW-DF2": -0.09, "optB88-vdW": -0.17, "spread": "0.28 eV (76%)"}, "vibrations": "calculated", "log10_prefactor_per_second_at_250_C": 13.2, "notes_on_the_results": {"doubts": ["By r²SCAN+rVV10 at 250 °C its H could return within a second, so its rate holds only if that H is carried off."]}}, "log10_rate_of_the_fastest_reaction_per_site_per_second": {"r²SCAN+rVV10": [0.8, 0.7, 0.7], "rev-vdW-DF2": [-1.3, -1.0, -0.8], "optB88-vdW": [-0.3, -0.2, -0.1], "spread": [2.1, 1.7, 1.5]}, "other_reactions": [{"equation": "SiMe₃(NMe₂) → SiMe₃* + NMe₂*", "r²SCAN+rVV10": {"reaction_energy_eV": -0.45}}]}, "SiOCH": {"cell": "1.45 nm², 109 atoms before the gas, 1×1 k-points and 540 eV", "whole_molecule": {"held_by": "1 hydrogen bond between its N and the face's H", "shortest_distances_Å": {"its N to the face's H": 1.68}, "bader_charge_of_the_bound_molecule_e": 0.08, "binding_energy_eV": {"r²SCAN+rVV10": -0.84, "rev-vdW-DF2": -0.79, "optB88-vdW": -0.98, "HSE06-D3(BJ)": -0.88, "ωB97M-V": -0.82, "spread": "0.19 eV (23%)"}, "vibrations": "calculated", "desorption": {"log10_prefactor_per_second_at_250_C": 18.2, "log10_rate_constant_per_second": {"r²SCAN+rVV10": [9.3, 11.0, 12.2], "rev-vdW-DF2": [9.9, 11.5, 12.6], "optB88-vdW": [7.6, 9.7, 11.0], "HSE06-D3(BJ)": [8.8, 10.6, 11.8], "ωB97M-V": [9.5, 11.2, 12.3], "spread": [2.3, 1.8, 1.6]}}}, "fastest_reaction_by_r²SCAN+rVV10_at_250_C": {"equation": "O–H* + SiMe₃(NMe₂) → O–SiMe₃* + HNMe₂", "sort": "exchange of its NMe₂ with the face's O–H", "lengths_at_its_top_Å": {"O–H, parting": 1.65, "H–N, forming": 1.05, "Si–O, forming": 2.31}, "barrier_eV": {"r²SCAN+rVV10": 0.56, "rev-vdW-DF2": 0.52, "optB88-vdW": 0.49, "HSE06-D3(BJ)": 0.58, "ωB97M-V": 0.5, "spread": "0.09 eV (16%)"}, "top_eV": {"r²SCAN+rVV10": -0.28, "rev-vdW-DF2": -0.27, "optB88-vdW": -0.49, "HSE06-D3(BJ)": -0.3, "ωB97M-V": -0.32, "spread": "0.22 eV (79%)"}, "reaction_energy_with_the_by_product_in_the_gas_eV": {"r²SCAN+rVV10": -1.0, "rev-vdW-DF2": -0.93, "optB88-vdW": -1.06, "HSE06-D3(BJ)": -1.07, "ωB97M-V": -1.02, "spread": "0.14 eV (14%)"}, "desorption_barrier_of_the_by_product_eV": {"r²SCAN+rVV10": 0.41, "rev-vdW-DF2": 0.4, "optB88-vdW": 0.57, "HSE06-D3(BJ)": 0.46, "ωB97M-V": 0.45, "spread": "0.17 eV (41%)"}, "vibrations": "calculated", "log10_prefactor_per_second_at_250_C": 11.9}, "log10_rate_of_the_fastest_reaction_per_site_per_second": {"r²SCAN+rVV10": [0.6, 0.3, 0.0], "rev-vdW-DF2": [0.5, 0.2, 0.0], "optB88-vdW": [3.0, 2.2, 1.7], "HSE06-D3(BJ)": [0.8, 0.4, 0.2], "ωB97M-V": [1.1, 0.6, 0.4], "spread": [2.5, 2.0, 1.7]}}}, "inhibitor_layers": {"Cu(111)": {"form": "a layer of SiC₅H₁₄N from SiMe₃(NMe₂), held by C–Cu bonds (SiMe₃(NMe₂) → SiC₅H₁₄N* + ½ H₂)", "height_Å": 6.2, "bonds_to_the_face": {"C–Cu": {"for_each_molecule": 1.5, "mean_Å": 2.17}, "N–Cu": {"for_each_molecule": 0.2, "mean_Å": 2.19}}, "share_of_the_face_hidden_from_above": 0.98, "widest_opening_from_above_Å": 0.5, "widest_opening_with_one_missing_Å": 5.2, "energy_of_adding_the_first_eV": {"r²SCAN+rVV10": -0.1, "rev-vdW-DF2": 0.21, "optB88-vdW": 0.15, "spread": "0.31 eV (310%)"}, "notes_on_the_results": {"doubts": ["By r²SCAN+rVV10 this form wouldn't be taken up in 100 s at 100 Pa and then stay for a second, between 100 and 300 °C, so the layer may not form.", "At 200 °C, with the inhibitor at 100 Pa and what it gives off at 0.1 Pa, this layer's free energy is about 2.2 eV a cell above that of the clean face, by r²SCAN+rVV10 and a lone molecule's thermal terms. So it would fill only with more of the inhibitor, or less of that gas."]}}, "SiOCH": {"form": "a layer of SiC₃H₉ from SiMe₃(NMe₂), held by Si–O bonds, in place of some of the face's H (SiMe₃(NMe₂) + H* → SiC₃H₉* + C₂H₇N)", "doubts": ["Some of these results are doubtful; see the notes after them."], "molecules_in_the_cell": 1, "molecules_per_nm2": 0.7, "height_Å": 3.1, "bonds_to_the_face": {"Si–O": {"for_each_molecule": 1.0, "mean_Å": 1.65}}, "share_of_the_face_hidden_from_above": 0.2, "widest_opening_from_above_Å": 10.4, "face's_protons_left_in_the_cell": {"O–H": 1}, "energy_of_adding_the_first_eV": {"r²SCAN+rVV10": -1.0, "rev-vdW-DF2": -0.94, "optB88-vdW": -1.09, "HSE06-D3(BJ)": -1.1, "ωB97M-V": -1.03, "spread": "0.16 eV (16%)"}, "loss_by_H₂": {"equation": "C₃H₉Si* + H₂ → C₃H₁₀Si + H*", "top_eV": {"r²SCAN+rVV10": 2.55, "rev-vdW-DF2": 2.48, "optB88-vdW": 2.53, "HSE06-D3(BJ)": 2.57, "ωB97M-V": 2.67, "spread": "0.19 eV (7%)"}, "reaction_energy_with_the_by_product_in_the_gas_eV": {"r²SCAN+rVV10": 1.37, "rev-vdW-DF2": 1.31, "optB88-vdW": 1.5, "HSE06-D3(BJ)": 1.38, "ωB97M-V": 1.38, "spread": "0.19 eV (14%)"}, "vibrations": "calculated", "log10_rate_per_molecule_per_second": {"r²SCAN+rVV10": [-27.3, -21.4, -17.4], "rev-vdW-DF2": [-26.5, -20.7, -16.8], "optB88-vdW": [-27.1, -21.2, -17.2], "HSE06-D3(BJ)": [-27.5, -21.5, -17.5], "ωB97M-V": [-28.8, -22.6, -18.4], "spread": [2.3, 1.9, 1.6]}}, "notes_on_the_results": {"doubts": ["The layer that we call full hides 20% of the face, not counting the face's own groups, and has an opening 10.4 Å wide. One more molecule can be added, and only our criterion on its energy stops the layer there."]}}}, "precursor_on_a_full_layer": {"Cu(111)": "It wasn't calculated, since this layer isn't shown to stay at any of these temperatures, by any of the methods.", "SiOCH": {"cell": "1.45 nm², with 121 atoms in the slab and its layer, 1×1 k-points and a cutoff of 540 eV", "whole_molecule": {"held_by": "no bond or hydrogen bond, going by distances", "shortest_distances_Å": {"its H to the face's O": 2.4}, "height_of_its_Co_above_the_undisturbed_layer's_highest_heavy_atom_Å": 0.3, "bader_charge_of_the_bound_molecule_e": 0.01, "binding_energy_eV": {"r²SCAN+rVV10": -0.59, "rev-vdW-DF2": -0.55, "optB88-vdW": -0.78, "HSE06-D3(BJ)": -0.67, "spread": "0.23 eV (39%)"}, "vibrations": "estimated", "desorption": {"log10_prefactor_per_second_at_250_C": 16.2, "log10_rate_constant_per_second": {"r²SCAN+rVV10": [10.4, 11.5, 12.3], "rev-vdW-DF2": [10.9, 11.9, 12.6], "optB88-vdW": [8.2, 9.8, 10.8], "HSE06-D3(BJ)": [9.5, 10.8, 11.6], "spread": [2.7, 2.1, 1.8]}}}, "fastest_reaction_by_r²SCAN+rVV10_at_250_C": {"equation": "O–H* + CoCp₂ → O–Co(C₅H₅)* + CpH", "sort": "exchange of its C₅H₅ with the face's O–H", "lengths_at_its_top_Å": {"O–H, parting": 1.24, "H–C, forming": 1.38, "Co–O, forming": 1.92}, "barrier_eV": {"r²SCAN+rVV10": 1.65, "rev-vdW-DF2": 1.71, "optB88-vdW": 1.56, "HSE06-D3(BJ)": 1.72, "spread": "0.16 eV (10%)"}, "top_eV": {"r²SCAN+rVV10": 1.05, "rev-vdW-DF2": 1.16, "optB88-vdW": 0.79, "HSE06-D3(BJ)": 1.05, "spread": "0.37 eV (35%)"}, "reaction_energy_with_the_by_product_in_the_gas_eV": {"r²SCAN+rVV10": 1.46, "rev-vdW-DF2": 1.55, "optB88-vdW": 1.2, "HSE06-D3(BJ)": 1.28, "spread": "0.35 eV (24%)"}, "desorption_barrier_of_the_by_product_eV": {"r²SCAN+rVV10": 1.26, "rev-vdW-DF2": 1.21, "optB88-vdW": 1.29, "HSE06-D3(BJ)": 0.97, "spread": "0.32 eV (25%)"}, "vibrations": "estimated", "log10_prefactor_per_second_at_250_C": 11.0}, "log10_rate_of_the_fastest_reaction_per_site_per_second": {"r²SCAN+rVV10": [-14.1, -11.2, -9.5], "rev-vdW-DF2": [-15.1, -12.2, -10.4], "optB88-vdW": [-11.0, -8.7, -7.4], "HSE06-D3(BJ)": [-13.4, -11.0, -9.4], "spread": [4.1, 3.5, 3.0]}}}, "precursor_on_a_layer_with_one_molecule_missing": {"Cu(111)": "It wasn't calculated, since this layer isn't shown to stay at any of these temperatures, by any of the methods.", "SiOCH": "The cell holds one molecule, so this is the clean surface."}, "comparison": {"about": "These are calculated steps on ideal slabs, and no forecast of whether or where a film grows, even where the methods agree. A rule that we built on such steps called 22 of 50 published cases of selective deposition rightly (44%), where always saying “no selectivity” gets 25. What follows comes from the same states as the rates above. The precursor's uptake is how often an empty site gains it for at least a second. Where the bound molecule stays that long, every collision is assumed to count, less any that a calculated saddle before that state turns back. Otherwise it's the collisions times the chance of its likeliest reaction that leaves its central atom there. It has a range where a product can fall back or carry that atom off, or where the whole molecule, if it ignored its neighbours, would fill most sites but leaves within a second, as the further step that uses that state up takes a second or no time. Where r²SCAN+rVV10 has a by-product leave within that second, its calculated exit is the further step, and gives no range. By our own criterion the inhibitor stays where a lone molecule takes the layer's form within 100 s at 100 Pa, and then can't return to the gas within a second. A form that loses an H to a metal, or an acidic one to a bare metallic nitride's N or a metal's adsorbed O (whose hop to the metal is assumed), stays instead unless it's over 0.2 eV uphill in free energy, with that H adsorbed or gone as H₂ at 0.1 Pa, and always where we lack the H's energy. The layer is then taken to be complete, unless heat removes one of its molecules, or takes one over the top of a scission on a metal (other than a β hydrogen's), within a second, which may only thin it, and the precursor then has no rate. Nor has it where a form that wouldn't last crosses such a top, or loses one of two fragments other than H, sooner than it returns to the gas. Otherwise, where no form stays the surface is taken to be clean, though a few molecules may still break there, and where only another form does, whose layer wasn't calculated, the precursor has no rate. A layer is full by our own cut-off on what a further molecule gains, and a missing molecule's site is as it was before the inhibitor came. Further bonds, cross-links and reactions of a molecule's leftover ligands are left out, and only a few sorts of loss were searched. A form that has given off a by-product is assumed not to return, though on a hydroxylated oxide it might, by taking a neighbouring OH's proton.", "the_inhibitor's_fate": {"Cu(111)": {"r²SCAN+rVV10": ["doesn't stay", "doesn't stay", "doesn't stay"], "rev-vdW-DF2": ["doesn't stay", "doesn't stay", "doesn't stay"], "optB88-vdW": ["doesn't stay", "doesn't stay", "doesn't stay"]}, "SiOCH": {"note": "These leave out its decomposition, which has no calculated rate.", "r²SCAN+rVV10": ["stays", "stays", "stays"], "rev-vdW-DF2": ["stays", "stays", "stays"], "optB88-vdW": ["stays", "stays", "stays"], "HSE06-D3(BJ)": ["stays", "stays", "stays"], "ωB97M-V": ["stays", "stays", "stays"]}}, "log10_of_the_precursor's_uptake_on_Cu(111)_over_that_on_SiOCH": {"without the inhibitor": {"r²SCAN+rVV10": [7.7, 6.0, 4.8], "rev-vdW-DF2": [10.5, 7.4, 5.4], "optB88-vdW": [6.9, 4.5, 3.0], "spread": [3.6, 2.9, 2.4]}}, "at_250_C": {"the inhibitor": "By r²SCAN+rVV10, on Cu(111) the inhibitor doesn't stay, and on SiOCH it stays. On SiOCH one more molecule would still lower the free energy, by about 0.4 eV, so a real layer may be denser, and may block better. On SiOCH the layer that we call full hides only 20% of the face, not counting any groups of the face's own. On SiOCH no rate is given for the layer's loss by heat.", "without the inhibitor": "By r²SCAN+rVV10, on Cu(111) the precursor is taken up by reacting (CoCp₂ → C₁₀H₉Co* + H*, by C–H scission), at about 10^1 s⁻¹. On Cu(111) that holds only if the H that it loses doesn't return. On SiOCH the precursor is taken up by reacting (O–H* + CoCp₂ → O–Co(C₅H₅)* + CpH), at about 10^-5 s⁻¹. Its calculated uptake is at least tenfold faster on Cu(111) by all 3 methods."}}, "run_times": {"about": "Measured hours of all the calculations that this pair draws on, most of which other records share. A card is a GPU.", "programs": ["dft", "dft", "PET-MAD-S 1.6.0", "dft-python", "simple-dftd3 1.7"], "r²SCAN+rVV10": {"core_hours": 1851.42, "card_hours": 0.27}, "rev-vdW-DF2": {"core_hours": 73.74}, "optB88-vdW": {"core_hours": 77.35}, "HSE06-D3(BJ)": {"core_hours": 43.9, "card_hours": 0.08}, "ωB97M-V": {"core_hours": 32.14, "card_hours": 0.16}, "searches, and other runs": {"core_hours": 351.56, "card_hours": 0.14}}}